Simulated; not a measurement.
{"formula": "BaSrAuGe2Si", "space_group": "Fmmm", "property": "orbital make-up of the electronic states", "method": {"name": "r²SCAN, with Löwdin's projections of the states", "program": "our DFT code", "known_error": "In our tests on 61 crystals, our DFT code and VASP agreed within 0.05 eV on a centre and 1 point on a share nine times in ten, but another choice of orbitals often changes a share by 10 to 60% of itself, and typically moves a centre by 0.1 eV, or by 0.3 for an early metal's d and 0.7 for a metal's p."}, "notes": ["Our DFT code projects the states on free atoms' orbitals, made orthogonal by Löwdin's method, and our own script averages over energy, so counts and shares are approximate.", "A shell's centre is the mean energy of the middle 80% of its filled states, over all its element's atoms, and its marks are the means around their 10% and 90% points. Its count includes its share of the bonds, so a formally empty shell has one too.", "Energies are from the Fermi level, and states are counted down to −12 eV, or −17 for Ba 5p, Ge 4s, Ge 4p and Si 3p. A shell may have gaps between its marks, so its centre is a mean and needn't be a level. Weight in a distant band can pull a mark far out, and the centre too.", "Densities of states are of both spins, and are converged to about 5%, except beside narrow peaks and in dips. Those at the Fermi level are averaged over about 0.1 eV, so beside a steep edge they take in its tail.", "The rest of the states lies in shells that aren't named, such as most elements' outer s, or in no orbital, as between the atoms. Most metals' empty p shells aren't projected on, so their neighbours' counts and shares take in part of that weight.", "The empty d shells of Ba and Sr are projected on for the shares, and not for the counts.", "The d shells of Ba and Sr are wide enough to take in part of the neighbours' states, so their weight at the Fermi level can be too high.", "These states are calculated without spin–orbit coupling, which would split Au 5d and Ba 5p."], "values": {"filled_shells": {"Ba 5p": {"electrons_per_atom": 6.0, "centre_eV": -13.77, "lower_mark_eV": -14.0, "upper_mark_eV": -12.9}, "Au 5d": {"electrons_per_atom": 9.7, "centre_eV": -5.22, "lower_mark_eV": -6.2, "upper_mark_eV": -4.1}, "Ge 4s": {"electrons_per_atom": 1.5, "centre_eV": -8.97, "lower_mark_eV": -11.0, "upper_mark_eV": -3.7}, "Ge 4p": {"electrons_per_atom": 3.4, "centre_eV": -2.97, "lower_mark_eV": -7.3, "upper_mark_eV": -0.7}, "Si 3p": {"electrons_per_atom": 3.4, "centre_eV": -3.0, "lower_mark_eV": -7.8, "upper_mark_eV": -0.7}}, "states_at_the_fermi_level_per_eV_per_atom": 0.16, "mean_states_per_eV_per_atom_in_ranges_from_the_fermi_level": {"−1.5 to 0 eV": 0.33, "−0.3 to 0 eV": 0.15, "0 to 0.3 eV": 0.28, "0 to 1.5 eV": 0.38}, "shares_at_the_fermi_level_percent": {"Ge 4p": 29, "Ba 5d": 28, "Si 3p": 15, "Sr 4d": 14, "Au 5d": 2, "Ge 4s": 1, "the rest": 13}, "states_at_the_fermi_level_per_eV_per_atom_of_its_element": {"Ba 5d": 0.26, "Sr 4d": 0.13, "Au 5d": 0.02, "Ge 4s": 0.003, "Ge 4p": 0.13, "Si 3p": 0.14}}, "structure": {"cell": {"a": 8.616, "b": 9.656, "c": 14.977}, "sites": [["Ba", "8f", 0.25, 0.25, 0.25], ["Sr", "8h", 0, 0.2483, 0], ["Au", "8i", 0, 0, 0.3295], ["Ge", "16n", 0.2454, 0, 0.0823], ["Si", "8i", 0, 0, 0.1631]], "relaxed_in": "r²SCAN", "starting_structure": "a calculated one from the Open Quantum Materials Database"}, "ground_state": {"method": "r²SCAN", "program": "our DFT code", "energy_above_hull_meV_per_atom": 31, "magnetic_order": "none"}, "notes_on_the_results": {"notes": ["Within 1.5 eV of the Fermi level the density of states, per eV and atom and averaged over about 0.1 eV, is highest (0.66) at −0.80 eV. It stays above half of that from −1.03 to −0.33 eV. Within 1.5 eV of the Fermi level it is lowest (0.12) at −0.10 eV."]}, "run_times": {"this_property": ["Our DFT code, r²SCAN single point with density of states, 2 runs (12 atoms, 6×6×6 k-mesh, 11×11×11 k-mesh for the density of states): 34 to 37 s each on 16 vCPUs (AMD EPYC).", "Of these, the runs added for the analysis of the shells (methods run: r²SCAN) used 9.1 vCPU-minutes.", "Of these, the runs added for the analysis of the Fermi level (methods run: r²SCAN) used 9.9 vCPU-minutes.", "A calculation may also rest on runs that weren't added for it."]}}